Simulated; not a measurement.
{"formula": "Ge(SO4)2", "space_group": "R3", "property": "piezoelectric response", "method": {"name": "r²SCAN, from the Berry phases and stresses of strained cells, the Born charges and the vibrations at Γ, at 0 K", "program": "dft", "known_error": "In our tests of r²SCAN on three crystals like wurtzite, d₃₃ was 2 to 20% from the measured one, and a soft crystal's coefficients, or those whose electrons' and atoms' parts largely cancel, can be much further off."}, "notes": ["The coefficients are the independent ones of one domain, in Voigt's notation, with x along a and y in the plane of a and b. e is for a held strain, and d for a free crystal. Both change sign in the inverted crystal.", "The remaining notes are on the crystal's structure and ground state.", "The gap in r²SCAN is typically 20 to 30% too narrow, by our tests."], "structure": {"cell": {"a": 7.937, "c": 21.949}, "sites": [["Ge", "3a", 0, 0, 0], ["Ge", "3a", 0, 0, 0.2032], ["Ge", "3a", 0, 0, 0.4934], ["S", "9b", 0.0089, 0.2853, 0.1001], ["S", "9b", 0.0434, 0.6689, 0.2652], ["O", "9b", 0.03, 0.1953, 0.4372], ["O", "9b", 0.0438, 0.8257, 0.5406], ["O", "9b", 0.0696, 0.2168, 0.1552], ["O", "9b", 0.0796, 0.5247, 0.4298], ["O", "9b", 0.0885, 0.2293, 0.0456], ["O", "9b", 0.1736, 0.7309, 0.9149], ["O", "9b", 0.1884, 0.7701, 0.3095], ["O", "9b", 0.197, 0.7471, 0.6156]], "relaxed_in": "r²SCAN", "starting_structure": "a guess, made by putting other elements into another crystal's structure, and relaxing or resizing it with learned potentials"}, "values": {"largest_longitudinal_e_C_per_m2": 0.23, "largest_longitudinal_d_pC_per_N": 2.5, "largest_shear_d_pC_per_N": 8.2, "size_of_hydrostatic_d_pC_per_N": 1.1, "largest_longitudinal_g_mV_m_per_N": 38.8, "largest_thickness_coupling_k2_percent": 0.8, "largest_shear_thickness_coupling_k2_percent": 2.2, "largest_clamped_film_e31f_C_per_m2": 0.44, "largest_harvesting_figure_GPa": 3.1, "e_C_per_m2": {"e11": 0.09, "e14": -0.33, "e15": 0.17, "e22": -0.03, "e31": 0.06, "e33": 0.13}, "d_pC_per_N": {"d11": 0.6, "d14": -8.0, "d15": 4.4, "d22": -0.8, "d31": 0.0, "d33": 1.2}, "elastic_constants_GPa": {"C11": 109, "C12": 30.8, "C13": 51.9, "C33": 115, "C44": 40.2, "C14": -6.0, "C15": -1.1}}, "ground_state": {"method": "r²SCAN", "program": "dft", "energy_above_hull_meV_per_atom": 24, "magnetic_order": "none"}, "notes_on_the_results": {"notes": ["The longitudinal e is largest in size along (x, y, z) = (−0.47, 0.67, 0.58), at +0.23 C/m². Of that, +0.04 comes from the electrons with the atoms held, and +0.19 from the atoms' shifts, to which the vibration at 176 cm⁻¹ (74% O, 13% S and 12% Ge, by kinetic energy) gives +0.12.", "A plate's most nearly longitudinal thickness vibration has a coupling k² of up to 0.8%, with the plate's normal along (x, y, z) = (−0.52, 0.66, 0.54). Along it, the static permittivity with the cell held is 6.9, and the stiffness against stretching is 115 GPa. A shear thickness vibration's k² is up to 2.2%, with the normal along (x, y, z) = (0.66, 0.70, 0.26). Its motion is along (x, y, z) = (0.31, −0.57, 0.76), with an e of 0.22 C/m² in size and a stiffness at zero field of 35.7 GPa. The static permittivity along that normal is 6.9.", "In a film that its substrate holds in the plane, the transverse coefficient e₃₁,f, which is the charge on its faces for a stretch in the plane, is up to 0.44 C/m² in size, with the film's normal along (x, y, z) = (0.98, 0.00, 0.20). With that normal, e₃₁,f is −0.44 C/m² for a stretch along (x, y, z) = (−0.13, 0.73, 0.67), against +0.21 for one across that. Of the −0.44, −0.06 comes from the electrons with the atoms held, and −0.38 from the atoms' shifts. The harvesting figure e₃₁,f²/ε is up to 3.1 GPa, with the normal along (x, y, z) = (−0.53, 0.83, 0.18), where the film's relative permittivity is 7.0.", "In size, the largest longitudinal d is 2.5 pC/N, along (x, y, z) = (0.79, 0.25, 0.56). The largest voltage coefficient g of a plate with electrodes on its faces, which is d over the free crystal's permittivity, both along its normal, is 38.8 mV m/N, along (x, y, z) = (0.78, 0.24, 0.58). The largest shear coefficient of any cut is 8.2 pC/N in size, with the field along (x, y, z) = (−0.70, −0.70, 0.13), and the shear in the plane normal to the field. The hydrostatic coefficient, which is the polarisation that an equal pressure on all sides gives, is 1.1 pC/N in size. For a field along the polar axis, in whichever sense gives the larger result, the least of the three principal strain coefficients is 0.0 pC/N. That is no further from zero than its error of 0.8 pC/N, so its sign isn't settled.", "The remaining notes are on the crystal's structure and ground state.", "The crystal lies 24 meV per atom above another structure of this formula, one from our own calculations in space group P-3, whose strongest bonds, judged by their lengths, form layers."]}, "run_times": {"this_property": ["r²SCAN DFPT Γ-point phonons, permittivity and Born charges with their ground state (33 atoms, 3×3×3 k-mesh, further k-points of its own for the field's response): 2.0 min on 16 vCPUs (Intel Xeon).", "r²SCAN single point with Berry-phase polarisation, 5 runs (33 atoms, 4×4×4 k-mesh): 10 to 33 s each on 16 vCPUs (Intel Xeon), summing to 2.2 min.", "Together these used 69 vCPU-minutes."]}}